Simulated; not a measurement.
{"material": "amorphous SiO₂/largely crystalline HfO₂ with an oxide layer of 75% Sc and 25% Nb", "family": "dipole layers between amorphous silica and largely crystalline hafnia", "design": {"dopant": "Sc", "codopant": "Nb", "share": 25}, "added_cations_1e14_per_cm2": {"Nb": 1.81, "Sc": 5.44}, "method": "Learned potentials made this structure. NEP89 quenched the two films, and PET-MAD relaxed them, and then, with every mass set to 25 u, melted the middle of the stack at 5000 K, held it at 3200 K for 4.5 ps, cooled it to 1400 K in 9 ps and then to 100 K, and relaxed it. r²SCAN at 500 eV (PAW, Γ point, dipole correction) then relaxed it for up to 12 steps, towards 0.12 eV/Å. Atoms tagged 0 stayed where the potentials put them, and those tagged 2 moved as one body. The undoped stacks' and crystalline oxides' values were calculated beforehand in the DFT code, with the same PAW files. A threshold shift is the vacuum step of a blank, which is the same stack with a layer of HfO₂, less this stack's.", "check_against_measurements": "This method missed its check: for six elements, differences between mean shifts were 0.32 V off, where 0.25 was allowed and predicting no change gives 0.44. That supports a large change's direction, and not its size. The other quantities are unchecked. No measured shift was compared for Nb. Measured with Sc alone, in other stacks: −0.05 V for a whole film of its oxide, with fixed charge taken out (Adachi et al., ECS Transactions 11(4), 157, 2007).", "limits": "There is no silicon channel, gate metal or fixed charge, and the layer was put at the interface by hand. The potentials have no explicit long-range electrostatics. PET-MAD's energies favour large dipoles more than r²SCAN's do, so it probably exaggerates differences between layers. The slab's free faces can set its gap. The melt's height is fixed by an assumed volume for each oxide, which the added thickness mostly repeats.", "note": "This is one small glass. Its step scatters from glass to glass by 0.6 to 1.2 V, depending on the layer, so only the mean of many is a prediction. A state's shares are as the DFT code divides it among the atoms, and another division would give other shares.", "zero_of_the_shifts": "The blank only adds HfO₂ to HfO₂, which should shift nothing, yet its vacuum step lies 0.26 ± 0.05 V from that of the stack with no layer, for an unknown cause. So the zero of these shifts is unsure by about that much, and those from the blank were mostly more negative than the measured ones. This layer's mean shift is negative from the blank and positive from the stack with no layer, so the calculation doesn't show which way it moves a threshold.", "threshold_shift_of_all_cells_V": {"mean": -0.209, "standard_error": 0.058, "cells": 128, "mean_from_the_stack_with_no_layer": 0.055}, "r2SCAN": {"vacuum_step_hafnia_less_silica_eV": -1.631, "slab_gap_eV": 3.842, "highest_filled_state_shares": {"O": 0.94, "Si": 0.03, "Hf": 0.01, "Nb": 0.0, "Sc": 0.03}, "lowest_empty_state_shares": {"O": 0.33, "Si": 0.0, "Hf": 0.08, "Nb": 0.58, "Sc": 0.01}, "threshold_shift_V": 0.528, "largest_force_left_eV_per_angstrom": 0.078, "dopants": {"Nb": {"effective_coordination_number": 4.84, "oxygen_bond_angstrom": 1.914, "share_of_its_oxygens_on_Si": 0.1, "share_of_its_oxygens_on_Hf": 0.7}, "Sc": {"effective_coordination_number": 5.03, "oxygen_bond_angstrom": 2.087, "share_of_its_oxygens_on_Si": 0.59, "share_of_its_oxygens_on_Hf": 0.48}}, "Si_O_Si_bridges": 40, "oxygens_on_one_Si": 17, "O_O_bonds": 0}, "structure_from_the_learned_potentials": {"cell_angstrom": [10.5, 10.5, 29.0], "elements": "O Si O Si O O Si Si O Si O Si O O O O Si O O O O Si Si O O O Si O O O O O Si O O O O Si O O O O Si O O Si Si Si O O O Si O O Si O O O O O O Si Si O O O O O Si Si Si Si O O O O O Hf O Hf O Hf O O O O Hf O O O Hf O O O Hf Hf O O O O O Hf O O O Hf O O O O O Hf Hf Hf Hf Hf Hf O O Hf O O O O Hf Hf O Hf O O Hf O Hf O O O O Hf Hf Hf O O O O Nb O O O O O O O O O Sc O Sc Sc O O Nb O Sc O Sc Sc", "tags": "1100011110000011101010000110011010101000100101000000110010011111111111001212111211112212122112111112212212221221121221222122121222221111221212111111111111111111111111", "positions_angstrom": [[3.081, 5.651, 12.454], [6.451, 2.397, 11.129], [5.775, 4.204, 5.556], [0.482, 7.724, 6.199], [7.397, 4.171, 7.566], [3.051, 3.494, 9.862], [4.49, 6.446, 12.377], [0.124, 8.897, 15.543], [3.958, 3.349, 13.797], [7.151, 4.893, 6.119], [1.87, 5.605, 8.434], [2.647, 4.184, 8.445], [4.549, 8.046, 6.457], [10.038, 4.964, 7.43], [7.015, 2.708, 9.668], [6.106, 3.616, 12.13], [6.5, 6.438, 9.826], [0.224, 9.252, 5.655], [7.567, 5.296, 10.351], [6.677, 8.81, 7.57], [4.193, 8.0, 12.83], [1.114, 0.074, 6.107], [10.056, 5.0, 5.799], [2.691, 8.866, 8.36], [0.391, 0.531, 7.475], [0.204, 4.765, 13.804], [2.838, 8.826, 12.325], [0.072, 7.45, 7.774], [1.223, 1.496, 5.326], [10.174, 5.787, 9.912], [2.553, 1.622, 11.537], [8.544, 4.627, 5.295], [2.632, 9.922, 9.597], [0.797, 4.043, 5.319], [4.988, 1.673, 10.821], [3.434, 2.932, 5.61], [6.693, 10.017, 9.915], [5.918, 7.465, 7.088], [4.088, 4.281, 7.709], [10.306, 6.548, 5.317], [3.957, 5.563, 18.024], [8.363, 1.619, 7.66], [0.286, 5.98, 8.455], [10.32, 1.557, 12.188], [2.669, 10.062, 6.16], [9.07, 5.429, 11.076], [9.507, 0.617, 8.283], [7.537, 9.067, 8.915], [5.611, 6.534, 8.38], [2.092, 7.518, 6.147], [8.942, 9.605, 8.388], [4.738, 3.371, 6.513], [7.203, 1.242, 11.981], [9.759, 1.229, 9.747], [7.131, 2.637, 8.05], [1.788, 3.089, 7.572], [9.518, 3.971, 11.732], [5.706, 2.26, 7.283], [6.842, 6.506, 6.151], [9.119, 6.627, 12.143], [3.216, 0.866, 9.112], [10.436, 0.441, 10.978], [5.434, 4.034, 13.549], [7.579, 7.658, 9.717], [5.317, 6.53, 10.967], [3.568, 9.438, 10.897], [7.27, 2.964, 17.657], [1.176, 10.144, 10.269], [3.442, 1.98, 10.284], [10.279, 3.223, 13.027], [1.808, 2.898, 5.935], [3.081, 8.616, 6.795], [8.953, 2.778, 19.687], [2.013, 9.06, 23.701], [6.328, 3.637, 14.827], [5.514, 9.057, 23.697], [9.032, 5.475, 20.032], [0.195, 6.768, 19.598], [0.25, 0.27, 18.147], [3.764, 2.66, 23.263], [5.411, 9.398, 16.186], [3.761, 1.699, 19.523], [0.314, 3.221, 18.051], [3.875, 3.061, 17.927], [3.766, 4.13, 21.872], [7.266, 4.128, 21.881], [5.519, 4.255, 18.389], [2.022, 6.616, 23.646], [7.234, 0.294, 18.056], [0.263, 4.132, 21.885], [7.263, 2.655, 23.268], [1.517, 9.368, 16.3], [7.531, 0.842, 15.138], [9.013, 6.616, 23.653], [3.822, 6.821, 19.542], [9.03, 4.289, 18.288], [3.668, 0.359, 17.95], [10.05, 9.765, 14.288], [2.01, 5.686, 19.912], [2.017, 3.808, 23.693], [7.268, 1.403, 21.682], [5.464, 9.445, 18.316], [3.772, 6.658, 21.687], [0.256, 1.406, 21.687], [1.269, 8.329, 19.09], [5.516, 5.247, 22.169], [0.261, 9.378, 21.888], [7.266, 6.656, 21.691], [10.482, 5.833, 17.833], [3.762, 9.378, 21.881], [9.012, 3.807, 23.701], [7.252, 6.912, 19.553], [2.26, 4.568, 13.94], [3.765, 7.909, 23.274], [0.316, 1.76, 19.538], [0.263, 7.911, 23.281], [9.014, 5.248, 22.177], [2.075, 0.286, 19.96], [5.515, 1.364, 23.633], [7.264, 7.908, 23.277], [3.762, 1.403, 21.682], [9.035, 4.341, 16.18], [7.266, 9.375, 21.883], [5.515, 6.614, 23.647], [7.858, 2.846, 15.64], [0.262, 2.66, 23.271], [5.468, 0.247, 19.967], [5.515, 10.492, 22.164], [0.266, 6.658, 21.696], [9.012, 9.059, 23.705], [2.012, 10.495, 22.17], [5.511, 3.806, 23.694], [8.84, 9.543, 18.359], [7.168, 8.313, 18.076], [9.508, 8.774, 16.68], [9.054, 8.011, 19.682], [2.012, 1.368, 23.638], [9.012, 10.495, 22.171], [7.277, 1.615, 19.561], [2.017, 5.248, 22.171], [2.088, 2.831, 19.752], [9.01, 1.365, 23.644], [8.958, 0.28, 20.056], [5.488, 5.487, 20.05], [2.053, 9.751, 18.122], [1.949, 4.914, 15.878], [2.481, 9.989, 13.357], [3.604, 8.417, 18.279], [9.157, 2.544, 14.056], [5.499, 7.992, 19.826], [7.219, 5.47, 18.141], [1.559, 7.931, 12.023], [5.598, 2.803, 19.784], [4.882, 0.616, 13.646], [2.19, 4.218, 18.127], [5.373, 5.66, 13.51], [8.809, 0.527, 13.27], [5.834, 10.176, 11.603], [0.272, 7.426, 14.816], [6.934, 9.37, 13.258], [6.09, 10.207, 14.698], [1.376, 2.781, 13.56], [0.059, 5.614, 15.726], [9.546, 9.777, 11.701], [10.254, 8.074, 12.75], [2.907, 1.387, 13.377]]}, "structure_after_r2SCAN": {"cell_angstrom": [10.5, 10.5, 29.0], "elements": "O Si O Si O O Si Si O Si O Si O O O O Si O O O O Si Si O O O Si O O O O O Si O O O O Si O O O O Si O O Si Si Si O O O Si O O Si O O O O O O Si Si O O O O O Si Si Si Si O O O O O Hf O Hf O Hf O O O O Hf O O O Hf O O O Hf Hf O O O O O Hf O O O Hf O O O O O Hf Hf Hf Hf Hf Hf O O Hf O O O O Hf Hf O Hf O O Hf O Hf O O O O Hf Hf Hf O O O O Nb O O O O O O O O O Sc O Sc Sc O O Nb O Sc O Sc Sc", "tags": "1100011110000011101010000110011010101000100101000000110010011111111111001212111211112212122112111112212212221221121221222122121222221111221212111111111111111111111111", "positions_angstrom": [[3.042, 5.639, 12.328], [6.402, 2.417, 11.093], [5.775, 4.204, 5.556], [0.482, 7.724, 6.199], [7.397, 4.171, 7.566], [3.028, 3.506, 9.867], [4.432, 6.464, 12.326], [0.064, 8.929, 15.386], [3.882, 3.356, 13.726], [7.151, 4.893, 6.119], [1.87, 5.605, 8.434], [2.647, 4.184, 8.445], [4.549, 8.046, 6.457], [10.038, 4.964, 7.43], [7.015, 2.726, 9.658], [6.042, 3.638, 12.082], [6.484, 6.455, 9.822], [0.224, 9.252, 5.655], [7.533, 5.297, 10.318], [6.677, 8.81, 7.57], [4.102, 7.995, 12.812], [1.114, 0.074, 6.107], [10.056, 5.0, 5.799], [2.691, 8.866, 8.36], [0.391, 0.531, 7.475], [0.168, 4.77, 13.652], [2.77, 8.824, 12.276], [0.072, 7.45, 7.774], [1.223, 1.496, 5.326], [10.15, 5.806, 9.901], [2.528, 1.607, 11.516], [8.544, 4.627, 5.295], [2.612, 9.935, 9.573], [0.797, 4.043, 5.319], [4.957, 1.69, 10.748], [3.434, 2.932, 5.61], [6.678, 10.064, 9.848], [5.918, 7.465, 7.088], [4.088, 4.281, 7.709], [10.306, 6.548, 5.317], [3.834, 5.709, 17.772], [8.363, 1.619, 7.66], [0.286, 5.98, 8.455], [10.316, 1.544, 12.139], [2.669, 10.062, 6.16], [9.034, 5.408, 11.035], [9.507, 0.617, 8.283], [7.537, 9.067, 8.915], [5.611, 6.534, 8.38], [2.092, 7.518, 6.147], [8.942, 9.605, 8.388], [4.738, 3.371, 6.513], [7.142, 1.255, 11.932], [9.78, 1.268, 9.717], [7.131, 2.637, 8.05], [1.788, 3.089, 7.572], [9.478, 3.93, 11.633], [5.706, 2.26, 7.283], [6.842, 6.506, 6.151], [9.067, 6.581, 12.129], [3.171, 0.882, 9.084], [10.425, 0.438, 10.928], [5.349, 4.05, 13.489], [7.561, 7.678, 9.738], [5.3, 6.58, 10.952], [3.55, 9.459, 10.875], [7.182, 3.062, 17.482], [1.15, 10.12, 10.232], [3.402, 1.985, 10.264], [10.252, 3.202, 12.931], [1.808, 2.898, 5.935], [3.081, 8.616, 6.795], [8.833, 2.927, 19.486], [1.877, 9.216, 23.447], [6.218, 3.642, 14.777], [5.378, 9.213, 23.443], [8.897, 5.623, 19.784], [0.071, 6.906, 19.353], [0.122, 0.391, 17.9], [3.628, 2.816, 23.009], [5.274, 9.432, 16.002], [3.642, 1.854, 19.267], [0.164, 3.311, 17.789], [3.751, 3.197, 17.666], [3.63, 4.286, 21.618], [7.13, 4.284, 21.627], [5.39, 4.4, 18.124], [1.886, 6.772, 23.391], [7.122, 0.421, 17.806], [0.127, 4.288, 21.63], [7.127, 2.811, 23.013], [1.442, 9.47, 16.099], [7.444, 0.866, 14.97], [8.877, 6.772, 23.398], [3.686, 6.952, 19.292], [8.905, 4.413, 18.071], [3.537, 0.504, 17.704], [9.949, 9.78, 14.152], [1.884, 5.816, 19.672], [1.881, 3.964, 23.439], [7.132, 1.559, 21.427], [5.349, 9.565, 18.102], [3.636, 6.814, 21.432], [0.12, 1.562, 21.432], [1.172, 8.456, 18.9], [5.38, 5.403, 21.915], [0.125, 9.534, 21.633], [7.131, 6.812, 21.436], [10.394, 5.918, 17.612], [3.626, 9.534, 21.626], [8.876, 3.963, 23.447], [7.126, 7.039, 19.301], [2.197, 4.587, 13.825], [3.629, 8.065, 23.019], [0.178, 1.887, 19.286], [0.127, 8.067, 23.026], [8.878, 5.404, 21.922], [1.94, 0.43, 19.711], [5.379, 1.52, 23.379], [7.128, 8.064, 23.023], [3.627, 1.559, 21.427], [8.892, 4.443, 15.963], [7.13, 9.531, 21.628], [5.379, 6.77, 23.392], [7.791, 2.865, 15.497], [0.126, 2.816, 23.017], [5.344, 0.403, 19.721], [5.379, 10.648, 21.91], [0.13, 6.814, 21.441], [8.876, 9.215, 23.451], [1.876, 10.651, 21.916], [5.375, 3.962, 23.439], [8.729, 9.664, 18.131], [7.054, 8.444, 17.846], [9.466, 8.764, 16.537], [8.935, 8.147, 19.451], [1.876, 1.524, 23.383], [8.876, 10.651, 21.916], [7.152, 1.758, 19.31], [1.881, 5.404, 21.917], [1.954, 2.966, 19.488], [8.874, 1.521, 23.39], [8.836, 0.425, 19.8], [5.351, 5.626, 19.79], [1.944, 9.877, 17.912], [1.85, 4.967, 15.741], [2.371, 9.978, 13.299], [3.485, 8.562, 18.059], [9.103, 2.557, 13.949], [5.374, 8.12, 19.589], [7.096, 5.594, 17.89], [1.504, 7.932, 11.915], [5.467, 2.956, 19.528], [4.816, 0.62, 13.481], [2.053, 4.356, 17.88], [5.289, 5.675, 13.478], [8.736, 0.564, 13.156], [5.748, 10.18, 11.494], [0.258, 7.473, 14.648], [6.829, 9.343, 13.109], [6.013, 10.208, 14.539], [1.323, 2.775, 13.53], [-0.059, 5.667, 15.53], [9.476, 9.795, 11.594], [10.186, 8.092, 12.621], [2.828, 1.369, 13.372]]}, "run_times": ["melt and quench of 2 cells with the learned potential PET-MAD, 64 runs (166 atoms): 2,977 to 4,756 s each on 4 vCPUs (AMD EPYC, Intel Xeon).", "r²SCAN relaxation, 128 runs (166 atoms): 106 to 1,069 s each on 16 vCPUs (AMD EPYC, Intel Xeon).", "HSE06 single point, 4 runs (166 atoms): 467 to 502 s each on 16 vCPUs (AMD EPYC)."]}